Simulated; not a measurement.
{"material": "amorphous SiO₂/largely crystalline HfO₂ with an oxide layer of 75% Ba and 25% W", "family": "dipole layers between amorphous silica and largely crystalline hafnia", "design": {"dopant": "W", "codopant": "Ba", "share": 75}, "added_cations_1e14_per_cm2": {"Ba": 5.44, "W": 1.81}, "method": "Learned potentials made this structure. NEP89 quenched the two films, and PET-MAD relaxed them, and then, with every mass set to 25 u, melted the middle of the stack at 5000 K, held it at 3200 K for 4.5 ps, cooled it to 1400 K in 9 ps and then to 100 K, and relaxed it. r²SCAN at 500 eV (PAW, Γ point, dipole correction) then relaxed it for up to 12 steps, towards 0.12 eV/Å. Atoms tagged 0 stayed where the potentials put them, and those tagged 2 moved as one body. The undoped stacks' and crystalline oxides' values were calculated beforehand in the DFT code, with the same PAW files. A threshold shift is the vacuum step of a blank, which is the same stack with a layer of HfO₂, less this stack's.", "check_against_measurements": "This method missed its check: for six elements, differences between mean shifts were 0.32 V off, where 0.25 was allowed and predicting no change gives 0.44. That supports a large change's direction, and not its size. The other quantities are unchecked. No measured shift was compared for Ba. No measured shift was compared for W.", "limits": "There is no silicon channel, gate metal or fixed charge, and the layer was put at the interface by hand. The potentials have no explicit long-range electrostatics. PET-MAD's energies favour large dipoles more than r²SCAN's do, so it probably exaggerates differences between layers. The slab's free faces can set its gap. The melt's height is fixed by an assumed volume for each oxide, which the added thickness mostly repeats.", "note": "This is one small glass. Its step scatters from glass to glass by 0.6 to 1.2 V, depending on the layer, so only the mean of many is a prediction. A state's shares are as the DFT code divides it among the atoms, and another division would give other shares.", "zero_of_the_shifts": "The blank only adds HfO₂ to HfO₂, which should shift nothing, yet its vacuum step lies 0.26 ± 0.05 V from that of the stack with no layer, for an unknown cause. So the zero of these shifts is unsure by about that much, and those from the blank were mostly more negative than the measured ones.", "threshold_shift_of_all_cells_V": {"mean": -1.109, "standard_error": 0.077, "cells": 126, "mean_from_the_stack_with_no_layer": -0.844}, "r2SCAN": {"vacuum_step_hafnia_less_silica_eV": -1.126, "slab_gap_eV": 2.899, "highest_filled_state_shares": {"O": 0.9, "Si": 0.04, "Hf": 0.0, "Ba": 0.05, "W": 0.0}, "lowest_empty_state_shares": {"O": 0.41, "Si": 0.0, "Hf": 0.04, "Ba": 0.01, "W": 0.54}, "threshold_shift_V": -0.65, "largest_force_left_eV_per_angstrom": 0.094, "dopants": {"Ba": {"effective_coordination_number": 5.57, "oxygen_bond_angstrom": 2.706, "share_of_its_oxygens_on_Si": 0.62, "share_of_its_oxygens_on_Hf": 0.38}, "W": {"effective_coordination_number": 3.92, "oxygen_bond_angstrom": 1.8, "share_of_its_oxygens_on_Si": 0.0, "share_of_its_oxygens_on_Hf": 0.62}}, "Si_O_Si_bridges": 42, "oxygens_on_one_Si": 12, "O_O_bonds": 0}, "structure_from_the_learned_potentials": {"cell_angstrom": [10.5, 10.5, 30.0], "elements": "O O Si O Si Si Si O O O O Si O O O O O O O Si O Si O Si O Si Si O O Si O Si O O O O O Si O O Si O Si Si O O Si O O O O Si Si O O O Si O Si O O O O O O O O Si O Si Si O O O O O Hf O O Hf Hf Hf O O Hf O O O O O Hf O O Hf Hf Hf Hf O O O O O Hf O Hf O O O Hf O O O O O O O Hf Hf Hf Hf Hf O Hf Hf O O O O O O Hf O O Hf O O O Hf O O Hf O O O O O Ba Ba W Ba Ba W O O O O O O O O Ba Ba O O", "tags": "10101110010010010110101010010010010000111011101000000100111001110110001011212111111121122221121212111121122121122222111111212111111121111221111111111111111111111111", "positions_angstrom": [[3.594, 1.02, 9.714], [4.858, 1.587, 7.502], [4.922, 6.718, 9.436], [4.294, 5.002, 6.58], [8.678, 3.352, 15.408], [3.107, 1.368, 11.28], [9.468, 0.53, 13.773], [9.667, 4.363, 5.985], [8.791, 8.791, 8.128], [4.519, 1.446, 12.096], [9.619, 6.216, 7.648], [8.195, 3.984, 6.605], [4.133, 5.674, 10.361], [8.882, 0.385, 5.033], [7.023, 5.058, 6.249], [0.086, 3.638, 9.65], [2.601, 3.229, 5.769], [0.372, 0.124, 14.361], [8.297, 2.823, 10.628], [2.325, 1.642, 5.87], [2.245, 0.149, 11.784], [7.65, 1.052, 5.879], [8.299, 10.01, 14.334], [9.894, 7.629, 8.384], [6.928, 0.828, 11.281], [5.708, 5.776, 6.837], [1.197, 8.036, 6.109], [9.812, 6.726, 12.576], [0.794, 8.129, 7.706], [0.125, 5.529, 6.554], [5.537, 7.851, 10.382], [8.999, 10.402, 8.134], [2.305, 1.253, 7.473], [6.292, 6.875, 12.937], [0.942, 1.291, 5.127], [7.701, 0.554, 7.431], [5.988, 5.991, 8.425], [3.509, 1.893, 8.379], [5.732, 9.416, 12.432], [7.922, 7.977, 11.242], [2.964, 5.96, 11.54], [0.524, 9.231, 5.256], [6.364, 7.996, 11.816], [5.853, 0.548, 12.47], [2.376, 2.774, 11.021], [8.339, 3.732, 8.202], [1.028, 3.726, 11.029], [3.242, 3.494, 8.389], [4.696, 9.592, 6.945], [5.389, 7.23, 6.175], [7.774, 2.646, 5.826], [4.857, 0.524, 6.244], [4.173, 8.086, 6.853], [8.665, 5.436, 10.391], [3.883, 7.493, 8.347], [3.593, 0.827, 5.26], [8.99, 3.973, 9.712], [9.372, 0.801, 12.184], [9.134, 6.853, 11.152], [1.544, 5.079, 7.214], [6.196, 0.616, 5.346], [8.866, 1.879, 14.608], [3.344, 5.28, 12.933], [10.154, 7.518, 9.97], [0.556, 6.672, 5.488], [9.106, 0.459, 9.643], [1.612, 5.254, 10.944], [10.387, 0.167, 5.613], [2.803, 8.039, 5.992], [2.924, 4.26, 6.984], [8.447, 1.24, 10.938], [10.269, 0.291, 7.224], [5.064, 2.716, 21.675], [8.712, 1.112, 22.126], [6.125, 4.496, 23.143], [8.271, 10.299, 17.107], [1.85, 6.242, 24.12], [4.983, 6.218, 21.849], [7.528, 2.716, 16.442], [0.935, 6.217, 20.674], [5.024, 6.179, 19.401], [7.244, 0.712, 15.644], [9.206, 3.199, 18.792], [8.664, 8.27, 22.108], [9.535, 0.993, 23.898], [6.404, 1.206, 18.351], [1.148, 6.168, 18.714], [6.123, 0.995, 23.15], [8.321, 2.743, 24.244], [3.18, 7.994, 24.081], [7.013, 6.248, 22.525], [6.378, 7.728, 18.479], [8.215, 4.591, 14.562], [1.85, 9.739, 24.123], [4.155, 8.003, 22.33], [7.014, 2.744, 22.525], [2.647, 2.952, 19.856], [8.319, 6.238, 24.24], [7.525, 2.663, 20.536], [6.997, 6.405, 20.605], [4.75, 4.406, 15.795], [9.56, 6.246, 20.4], [9.537, 4.494, 23.885], [3.692, 8.032, 16.064], [7.128, 3.006, 18.552], [3.176, 0.991, 24.071], [0.099, 2.736, 23.181], [8.916, 8.61, 18.999], [7.014, 9.745, 22.528], [8.675, 4.235, 22.115], [2.44, 6.272, 22.229], [8.319, 9.739, 24.251], [0.098, 6.241, 23.184], [0.097, 9.739, 23.193], [6.123, 7.995, 23.152], [0.81, 4.489, 24.958], [4.14, 4.432, 22.305], [4.101, 0.991, 22.246], [6.962, 9.766, 18.576], [9.617, 2.661, 20.74], [0.11, 4.472, 17.892], [10.354, 0.833, 20.113], [9.535, 7.994, 23.893], [8.181, 6.706, 18.998], [3.178, 4.495, 24.07], [0.933, 7.421, 15.625], [3.092, 0.986, 20.314], [2.647, 9.682, 22.222], [3.824, 6.014, 17.877], [1.49, 2.94, 18.257], [2.103, 7.067, 17.111], [5.055, 9.746, 21.708], [0.81, 0.994, 24.967], [9.63, 9.516, 20.622], [0.763, 4.026, 20.495], [2.222, 9.016, 18.024], [6.392, 4.849, 18.696], [1.849, 2.74, 24.118], [0.809, 7.988, 24.965], [7.49, 9.984, 20.539], [2.704, 9.457, 19.957], [3.618, 4.682, 20.314], [0.907, 8.45, 20.505], [2.634, 2.781, 22.215], [9.079, 5.753, 17.512], [2.691, 7.541, 11.642], [2.271, 8.98, 13.776], [0.531, 0.86, 16.845], [4.076, 9.564, 16.932], [5.679, 4.367, 13.312], [2.13, 9.104, 9.853], [3.386, 3.897, 16.752], [5.77, 9.875, 16.315], [3.1, 0.253, 16.138], [0.181, 3.438, 12.315], [1.833, 5.037, 16.565], [6.178, 1.139, 13.937], [4.55, 9.782, 18.704], [10.114, 3.508, 16.156], [3.696, 7.782, 20.293], [8.507, 7.287, 14.729], [0.893, 5.012, 14.009], [2.68, 2.713, 15.702], [4.054, 3.058, 18.255]]}, "structure_after_r2SCAN": {"cell_angstrom": [10.5, 10.5, 30.0], "elements": "O O Si O Si Si Si O O O O Si O O O O O O O Si O Si O Si O Si Si O O Si O Si O O O O O Si O O Si O Si Si O O Si O O O O Si Si O O O Si O Si O O O O O O O O Si O Si Si O O O O O Hf O O Hf Hf Hf O O Hf O O O O O Hf O O Hf Hf Hf Hf O O O O O Hf O Hf O O O Hf O O O O O O O Hf Hf Hf Hf Hf O Hf Hf O O O O O O Hf O O Hf O O O Hf O O Hf O O O O O Ba Ba W Ba Ba W O O O O O O O O Ba Ba O O", "tags": "10101110010010010110101010010010010000111011101000000100111001110110001011212111111121122221121212111121122121122222111111212111111121111221111111111111111111111111", "positions_angstrom": [[3.611, 1.021, 9.71], [4.858, 1.587, 7.502], [4.922, 6.718, 9.428], [4.294, 5.002, 6.58], [8.788, 3.272, 15.206], [3.175, 1.374, 11.291], [9.511, 0.383, 13.69], [9.667, 4.363, 5.985], [8.791, 8.791, 8.128], [4.606, 1.471, 12.062], [9.619, 6.216, 7.648], [8.195, 3.984, 6.605], [4.157, 5.63, 10.321], [8.882, 0.385, 5.033], [7.023, 5.058, 6.249], [0.117, 3.622, 9.599], [2.601, 3.229, 5.769], [0.414, -0.065, 14.26], [8.337, 2.807, 10.621], [2.325, 1.642, 5.87], [2.328, 0.152, 11.804], [7.65, 1.052, 5.879], [8.293, 9.925, 14.194], [9.894, 7.629, 8.384], [7.01, 0.816, 11.34], [5.708, 5.776, 6.837], [1.197, 8.036, 6.109], [9.839, 6.739, 12.548], [0.794, 8.129, 7.706], [0.125, 5.529, 6.554], [5.552, 7.835, 10.376], [8.999, 10.402, 8.134], [2.305, 1.253, 7.473], [6.346, 6.87, 12.906], [0.942, 1.291, 5.127], [7.701, 0.554, 7.431], [5.988, 5.991, 8.425], [3.509, 1.893, 8.379], [5.735, 9.407, 12.396], [7.942, 7.974, 11.19], [2.979, 5.964, 11.47], [0.524, 9.231, 5.256], [6.4, 7.999, 11.792], [5.902, 0.531, 12.491], [2.431, 2.776, 11.026], [8.339, 3.732, 8.202], [1.055, 3.688, 10.982], [3.242, 3.494, 8.389], [4.696, 9.592, 6.945], [5.389, 7.23, 6.175], [7.774, 2.646, 5.826], [4.857, 0.524, 6.244], [4.173, 8.086, 6.853], [8.693, 5.422, 10.38], [3.883, 7.493, 8.347], [3.593, 0.827, 5.26], [9.021, 3.959, 9.701], [9.493, 0.732, 12.111], [9.153, 6.851, 11.131], [1.544, 5.079, 7.214], [6.196, 0.616, 5.346], [8.96, 1.748, 14.526], [3.379, 5.379, 12.898], [10.176, 7.513, 9.96], [0.556, 6.672, 5.488], [9.138, 0.466, 9.625], [1.624, 5.222, 10.932], [10.387, 0.167, 5.613], [2.803, 8.039, 5.992], [2.924, 4.26, 6.984], [8.511, 1.229, 10.94], [10.269, 0.291, 7.224], [5.108, 2.586, 21.458], [8.748, 0.996, 21.919], [6.165, 4.367, 22.927], [8.46, 10.109, 16.918], [1.89, 6.114, 23.904], [5.026, 6.09, 21.672], [7.648, 2.727, 16.279], [0.965, 6.083, 20.485], [5.078, 6.059, 19.228], [7.325, 0.678, 15.636], [9.258, 3.134, 18.599], [8.71, 8.137, 21.892], [9.576, 0.865, 23.682], [6.564, 1.061, 17.867], [1.234, 6.049, 18.541], [6.164, 0.867, 22.935], [8.362, 2.615, 24.029], [3.22, 7.865, 23.866], [7.053, 6.119, 22.309], [6.44, 7.595, 18.254], [8.314, 4.489, 14.336], [1.891, 9.611, 23.908], [4.2, 7.872, 22.128], [7.054, 2.616, 22.31], [2.724, 2.83, 19.687], [8.36, 6.109, 24.024], [7.548, 2.508, 20.3], [7.011, 6.302, 20.402], [4.874, 4.237, 15.632], [9.592, 6.062, 20.163], [9.577, 4.365, 23.669], [3.823, 7.844, 15.921], [7.188, 2.902, 18.337], [3.216, 0.863, 23.855], [0.139, 2.607, 22.966], [8.945, 8.434, 18.825], [7.054, 9.617, 22.312], [8.704, 4.093, 21.899], [2.489, 6.157, 22.024], [8.359, 9.611, 24.035], [0.138, 6.112, 22.968], [0.138, 9.611, 22.977], [6.163, 7.867, 22.936], [0.851, 4.36, 24.742], [4.194, 4.305, 22.113], [4.148, 0.859, 22.043], [7.104, 9.585, 18.339], [9.666, 2.543, 20.517], [0.192, 4.383, 17.671], [10.393, 0.706, 19.915], [9.576, 7.865, 23.678], [8.212, 6.511, 18.776], [3.218, 4.367, 23.854], [1.019, 7.323, 15.494], [3.147, 0.856, 20.111], [2.694, 9.551, 22.014], [3.914, 5.808, 17.688], [1.574, 2.868, 18.103], [2.202, 6.943, 16.94], [5.096, 9.617, 21.491], [0.85, 0.865, 24.751], [9.691, 9.368, 20.412], [0.821, 3.896, 20.353], [2.321, 8.906, 17.824], [6.547, 4.788, 18.481], [1.89, 2.612, 23.902], [0.849, 7.859, 24.749], [7.538, 9.877, 20.32], [2.793, 9.334, 19.741], [3.688, 4.569, 20.131], [0.96, 8.318, 20.304], [2.688, 2.648, 22.012], [9.18, 5.666, 17.264], [2.708, 7.546, 11.463], [2.374, 8.85, 13.675], [0.738, 0.762, 16.645], [4.251, 9.39, 16.75], [5.753, 4.372, 13.169], [2.071, 9.193, 9.818], [3.505, 3.792, 16.614], [5.957, 9.615, 16.162], [3.312, 0.078, 15.906], [0.181, 3.369, 12.24], [1.934, 4.923, 16.381], [6.19, 1.095, 13.973], [4.644, 9.677, 18.528], [10.228, 3.432, 15.944], [3.776, 7.644, 20.072], [8.543, 7.274, 14.732], [0.908, 5.005, 13.89], [2.773, 2.573, 15.616], [4.178, 2.938, 18.12]]}, "run_times": ["melt and quench of 2 cells with the learned potential PET-MAD, 64 runs (164 atoms): 1,806 to 5,911 s each on 4 vCPUs (AMD EPYC, Intel Xeon).", "r²SCAN relaxation, 127 runs (164 atoms): 127 to 850 s each on 16 vCPUs (AMD EPYC, Intel Xeon).", "HSE06 single point, 4 runs (164 atoms): 457 to 719 s each on 16 vCPUs (AMD EPYC)."]}